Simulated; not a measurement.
{"material": "Pm-3m TiIr₃(100) on I4/mmm VNi₃(001)", "family": "joints between two conductors", "design": {"substrate": "VNi3", "film": "TiIr3", "fit": 1}, "method": "One abrupt interface between two stoichiometric slabs in vacuum, at 0 K, with the film strained to the substrate. Indices are on the axes of each space group's standard setting. Each crystal was relaxed beforehand in r²SCAN+rVV10 in VASP. The learned potential PET-MAD ranked its faces and endings, and with D3 chose the arrangement, and but for magnetic metals and some other magnets set the film's thinning and inner displacements and each slab's far face, which DFT holds as they are. r²SCAN+rVV10 in our DFT code (PAW, 480 eV, dipole correction) relaxed up to 6 Å on each side of the interface, and the same atoms of each slab alone, for up to three pairs of endings. The values are those of the pair with the highest work of separation less the cost of its two cuts, which is the potential's less what the bare slabs gain in DFT.", "check_against_measurements": {"summary": "The works were compared with published values for 30 pairs. The 6 pairs of solid elements, whose values rest on estimated surface energies, were 0.27 J/m² off (root mean square), but the 24 of a metal on a carbide, nitride or boride, mostly measured as liquid drops and then raised by 28% (the median by which the solid metals' calculated surface energies exceed their liquids' measured surface tensions), were 1.3 J/m² too high on average, and their differences hardly beat predicting none (1.15 against 1.26 J/m²). The work functions of 41 faces, nearly all of elements, were 0.31 eV off, and 0.11 eV too low on average. Works between other compounds, and the distance, are unchecked. About a fifth of the library was added after this comparison: most of its magnets, ordered alloys and semimetals, every crystal of over 24 atoms, and those with Pr, Nd or a noble gas.", "properties": {"work of separation": {"bar": "missed, with an error in a change of 1.18 J/m², against a bar of 0.45 and 1.44 for predicting no change", "least_change_taken_as_resolved": "1.45 J/m²"}, "contact potential": {"bar": "missed, with an error in a change of 0.41 eV, against a bar of 0.30 and 0.82 for predicting no change", "least_change_taken_as_resolved": "0.45 eV"}}}, "warnings": ["Nothing tests how far the two crystals would react in time, or whether this interface could be grown. Other faces, endings or oxygen contents can give very different values."], "substrate": {"formula": "VNi3", "space_group": "I4/mmm", "lattice_lengths_A": [3.484, 3.484, 7.109], "face": "(001)", "cells_in_the_ending": 1, "outer_planes_before_relaxing": "VNi, Ni₂ at 1.8 Å", "on_the_relaxed_bare_face": "each element's outermost atom lies at a depth of 0.0 Å for V and 0.1 Å for Ni", "bare_work_function_eV": 4.82}, "film": {"formula": "TiIr3", "space_group": "Pm-3m", "lattice_lengths_A": [3.841, 3.841, 3.841], "face": "(100)", "cells_in_the_ending": 1, "outer_planes_before_relaxing": "Ir₂, TiIr at 1.9 Å", "on_the_relaxed_bare_face": "each element's outermost atom lies at a depth of 0.0 Å for Ir and 1.8 Å for Ti", "note": "The lattice lengths are the unstrained crystal's, and the bare levels the strained film's.", "bare_work_function_eV": 5.17}, "fit": "4 cells of TiIr₃(100) on 5 of VNi₃(001), with [001] along [120], in 60.7 Å² and 128 atoms; the film is strained by +1.4% and +1.4% in the plane and −1.2% along its normal", "values": {"work_of_separation_J_per_m2": 5.9, "shortest_distance_across_A": 2.34, "contact_potential_eV": 0.34}, "standard_errors": {}, "definitions": {"work_of_separation_J_per_m2": "The energy to part the interface into two relaxed slabs, with the film still strained.", "shortest_distance_across_A": "The shortest distance between an atom of the substrate and one of the film.", "contact_potential_eV": "The film's work function less the substrate's, on the bare faces that join."}, "search": ["the learned potential PET-MAD, with D3's dispersion, relaxed 32 placings of 4 pairs of endings, and has a work of separation of 6.20 J/m² for this one", "VNi₃ ends, before relaxing and in one cell of its face, in VNi, Ni₂ at 1.8 Å", "TiIr₃ ends, before relaxing and in one cell of its face, in Ir₂, TiIr at 1.9 Å"], "other_endings": ["in the same DFT with TiIr₃ ending in TiIr, Ir₂ at 1.9 Å, which ranks 0.38 J/m² behind: contact potential +0.26 eV and work of separation 5.47 J/m², with a bare work function of 5.08 eV for TiIr₃ and Ir–V nearest across (its joined cell's furthest atom, of V, moved 0.33 Å)", "in the same DFT with VNi₃ ending in Ni₂, VNi at 1.8 Å and TiIr₃ ending in TiIr, Ir₂ at 1.9 Å, which ranks 0.83 J/m² behind: contact potential +0.51 eV and work of separation 5.03 J/m², with a bare work function of 4.57 eV for VNi₃, a bare work function of 5.08 eV for TiIr₃ and Ir–Ni nearest across (its joined cell's furthest atom, of Ni, moved 0.18 Å)"], "bonding": "shortest distance across 2.34 Å (Ir–V, the film's atom first); contacts within 1.17 times their covalent radii and 0.7 Å of both atoms' shortest: Ir–V 19.8 per nm² at 2.34–2.81 Å, Ir–Ni 19.8 per nm² at 2.40–2.68 Å", "structure": {"cell_A": [[3.484, 6.968, 0.0], [-6.968, 3.484, 0.0], [0.0, 0.0, 38.4]], "symbols": "Ni Ni V Ni Ni Ni V Ni Ni Ni V Ni Ni Ni V Ni Ni Ni V Ni Ni Ni V Ni Ni Ni V Ni Ni Ni V Ni Ni Ni V Ni Ni Ni V Ni Ni Ni V Ni Ni Ni V Ni Ni Ni V Ni Ni Ni V Ni Ni Ni V Ni Ni Ni V Ni Ni Ni V Ni Ni Ni V Ni Ni Ni V Ni Ni Ni V Ni Ti Ir Ir Ir Ti Ir Ir Ir Ti Ir Ir Ir Ti Ir Ir Ir Ti Ir Ir Ir Ti Ir Ir Ir Ti Ir Ir Ir Ti Ir Ir Ir Ti Ir Ir Ir Ti Ir Ir Ir Ti Ir Ir Ir Ti Ir Ir Ir", "substrate_atoms": 80, "positions_from_the_learned_potential_A": [[-3.48, 5.23, 7.28], [-1.74, 3.48, 7.28], [-1.74, 5.23, 8.93], [-3.48, 3.48, 8.94], [-1.74, 3.48, 10.72], [-3.48, 5.23, 10.72], [-3.48, 3.48, 12.48], [-1.74, 5.23, 12.48], [-3.48, 5.23, 14.26], [-1.74, 3.48, 14.26], [-1.74, 5.22, 16.0], [-3.5, 3.5, 16.03], [-1.78, 3.52, 17.79], [-3.45, 5.26, 17.79], [-3.66, 3.58, 19.57], [-1.74, 5.23, 19.79], [-3.48, 8.71, 7.28], [-1.74, 6.97, 7.28], [-1.74, 8.71, 8.93], [-3.48, 6.97, 8.94], [-1.74, 6.97, 10.72], [-3.48, 8.71, 10.72], [-3.48, 6.97, 12.48], [-1.74, 8.71, 12.48], [-3.48, 8.71, 14.26], [-1.74, 6.97, 14.26], [-1.74, 8.71, 16.03], [-3.47, 6.98, 16.03], [-1.71, 6.93, 17.79], [-3.47, 8.75, 17.81], [-3.38, 7.14, 19.57], [-1.58, 8.59, 19.5], [0.0, 1.74, 7.28], [-5.22, 3.48, 7.28], [-5.23, 5.23, 8.93], [-0.0, 0.0, 8.94], [-5.23, 3.48, 10.72], [0.0, 1.74, 10.72], [0.0, 0.0, 12.48], [-5.23, 5.23, 12.48], [0.0, 1.74, 14.26], [-5.23, 3.48, 14.26], [-5.22, 5.23, 16.03], [0.0, 0.0, 16.01], [-5.26, 3.5, 17.81], [-0.01, 1.7, 17.81], [-3.49, 10.45, 19.87], [-5.1, 5.39, 19.51], [0.0, 5.23, 7.28], [-5.22, 6.97, 7.28], [1.74, 5.23, 8.93], [-0.0, 3.48, 8.94], [-5.23, 6.97, 10.72], [0.0, 5.23, 10.72], [0.0, 3.48, 12.48], [1.74, 5.23, 12.48], [-0.0, 5.23, 14.26], [1.74, 3.48, 14.26], [1.74, 5.23, 16.03], [-0.02, 3.47, 16.03], [1.74, 3.48, 17.73], [-0.04, 5.19, 17.79], [-0.1, 3.31, 19.57], [1.62, 5.07, 19.5], [-3.48, 1.74, 7.28], [1.74, 6.97, 7.28], [-1.74, 1.74, 8.93], [-0.0, 6.97, 8.94], [1.74, 6.97, 10.72], [0.0, 8.71, 10.72], [0.0, 6.97, 12.48], [-1.74, 1.74, 12.48], [0.0, 8.71, 14.26], [1.74, 6.97, 14.26], [-1.74, 1.74, 16.03], [0.01, 6.95, 16.03], [1.78, 6.95, 17.81], [-0.0, 8.71, 17.73], [0.17, 6.86, 19.57], [-1.9, 1.86, 19.5], [-2.61, 7.84, 31.01], [0.01, 8.7, 31.12], [-1.74, 9.58, 29.25], [-0.87, 6.97, 29.25], [-2.62, 7.84, 27.28], [-0.0, 8.71, 27.35], [-5.22, 2.61, 25.44], [-0.87, 6.96, 25.43], [-2.64, 7.84, 23.55], [0.0, 8.71, 23.52], [-5.19, 2.7, 21.66], [-1.0, 7.04, 21.61], [-4.36, 4.36, 31.01], [-1.74, 5.22, 31.12], [-3.48, 6.09, 29.25], [-2.61, 3.48, 29.25], [-4.36, 4.35, 27.28], [-1.74, 5.22, 27.35], [-3.48, 6.09, 25.43], [-2.61, 3.48, 25.43], [-4.36, 4.32, 23.55], [-1.74, 5.22, 23.49], [-3.55, 5.96, 21.61], [-2.47, 3.41, 21.6], [0.87, 6.1, 31.01], [-3.48, 10.45, 31.12], [1.74, 7.83, 29.25], [-4.35, 8.71, 29.25], [0.87, 6.1, 27.28], [-3.48, 10.45, 27.35], [1.74, 7.84, 25.43], [-4.35, 8.71, 25.44], [0.87, 6.12, 23.55], [-3.48, 10.45, 23.52], [1.72, 7.75, 21.66], [-4.26, 8.68, 21.66], [-0.87, 2.61, 31.01], [-5.22, 6.96, 31.12], [0.0, 4.35, 29.25], [-6.09, 5.22, 29.25], [-0.87, 2.61, 27.28], [-5.23, 6.97, 27.35], [-0.0, 4.36, 25.43], [0.87, 1.74, 25.44], [-0.84, 2.61, 23.55], [-5.23, 6.96, 23.52], [0.07, 4.49, 21.6], [0.79, 1.77, 21.66]], "relaxed_positions_A": [[-3.48, 5.23, 7.28], [-1.74, 3.48, 7.28], [-1.74, 5.23, 8.93], [-3.48, 3.48, 8.94], [-1.74, 3.48, 10.72], [-3.48, 5.23, 10.72], [-3.48, 3.48, 12.48], [-1.74, 5.23, 12.48], [-3.48, 5.23, 14.26], [-1.74, 3.48, 14.26], [-1.74, 5.23, 16.01], [-3.5, 3.5, 16.04], [-1.78, 3.51, 17.81], [-3.46, 5.26, 17.81], [-3.63, 3.56, 19.57], [-1.74, 5.22, 19.8], [-3.48, 8.71, 7.28], [-1.74, 6.97, 7.28], [-1.74, 8.71, 8.93], [-3.48, 6.97, 8.94], [-1.74, 6.97, 10.72], [-3.48, 8.71, 10.72], [-3.48, 6.97, 12.48], [-1.74, 8.71, 12.48], [-3.48, 8.71, 14.26], [-1.74, 6.97, 14.26], [-1.74, 8.71, 16.04], [-3.47, 6.98, 16.04], [-1.7, 6.94, 17.81], [-3.47, 8.74, 17.81], [-3.41, 7.12, 19.57], [-1.63, 8.61, 19.54], [0.0, 1.74, 7.28], [-5.22, 3.48, 7.28], [-5.23, 5.23, 8.93], [-0.0, 0.0, 8.94], [-5.23, 3.48, 10.72], [0.0, 1.74, 10.72], [0.0, 0.0, 12.48], [-5.23, 5.23, 12.48], [0.0, 1.74, 14.26], [-5.23, 3.48, 14.26], [-5.22, 5.23, 16.04], [0.0, -0.0, 16.01], [-5.26, 3.5, 17.81], [-0.02, 1.71, 17.81], [-3.48, 10.45, 19.83], [-5.13, 5.34, 19.54], [0.0, 5.23, 7.28], [-5.22, 6.97, 7.28], [1.74, 5.23, 8.93], [-0.0, 3.48, 8.94], [-5.23, 6.97, 10.72], [0.0, 5.23, 10.72], [0.0, 3.48, 12.48], [1.74, 5.23, 12.48], [0.0, 5.23, 14.26], [1.74, 3.48, 14.26], [1.74, 5.22, 16.04], [-0.01, 3.47, 16.04], [1.74, 3.48, 17.77], [-0.03, 5.19, 17.81], [-0.07, 3.33, 19.57], [1.64, 5.11, 19.54], [-3.48, 1.74, 7.28], [1.74, 6.97, 7.28], [-1.74, 1.74, 8.93], [-0.0, 6.97, 8.94], [1.74, 6.97, 10.72], [0.0, 8.71, 10.72], [0.0, 6.97, 12.48], [-1.74, 1.74, 12.48], [0.0, 8.71, 14.26], [1.74, 6.97, 14.26], [-1.74, 1.74, 16.04], [0.01, 6.95, 16.04], [1.78, 6.95, 17.81], [-0.0, 8.71, 17.77], [0.15, 6.89, 19.57], [-1.86, 1.84, 19.54], [-2.61, 7.84, 30.99], [0.01, 8.7, 31.1], [-1.74, 9.58, 29.23], [-0.87, 6.97, 29.23], [-2.61, 7.84, 27.26], [0.0, 8.71, 27.32], [-5.22, 2.61, 25.43], [-0.87, 6.96, 25.43], [-2.64, 7.84, 23.55], [0.0, 8.71, 23.5], [-5.22, 2.67, 21.7], [-0.99, 7.03, 21.61], [-4.35, 4.36, 30.99], [-1.73, 5.22, 31.1], [-3.48, 6.09, 29.23], [-2.61, 3.48, 29.23], [-4.36, 4.35, 27.26], [-1.74, 5.22, 27.32], [-3.48, 6.09, 25.43], [-2.61, 3.49, 25.43], [-4.35, 4.33, 23.55], [-1.74, 5.22, 23.46], [-3.54, 5.97, 21.61], [-2.49, 3.42, 21.61], [0.87, 6.1, 30.99], [-3.47, 10.45, 31.1], [1.75, 7.83, 29.23], [-4.35, 8.71, 29.23], [0.87, 6.1, 27.26], [-3.48, 10.45, 27.32], [1.74, 7.84, 25.43], [-4.35, 8.7, 25.43], [0.87, 6.12, 23.55], [-3.48, 10.45, 23.5], [1.74, 7.78, 21.7], [-4.3, 8.7, 21.7], [-0.87, 2.61, 30.99], [-5.22, 6.96, 31.1], [0.0, 4.35, 29.23], [-6.09, 5.22, 29.23], [-0.87, 2.61, 27.26], [-5.22, 6.97, 27.32], [-0.0, 4.35, 25.43], [0.87, 1.74, 25.43], [-0.84, 2.61, 23.55], [-5.22, 6.97, 23.5], [0.06, 4.47, 21.61], [0.82, 1.75, 21.7]], "largest_force_eV_per_A": 0.018}, "run_times": ["structure search with the learned potential PET-MAD and D3 (128 atoms): 191 s on 16 vCPUs (AMD EPYC).", "r²SCAN+rVV10 relaxation of a slab in our DFT code, 7 runs (48 to 128 atoms): 46 to 420 s each on 16 vCPUs (Intel Xeon).", "r²SCAN+rVV10 single point of a slab in our DFT code, 7 runs (48 to 128 atoms): 41 to 392 s each on 16 vCPUs (Intel Xeon)."]}